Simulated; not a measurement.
{"what": "Modifying a surface, as before an etch: added O, on bare Ag(100)", "coverage": "16 O atoms in the cell, which is 12.0 per nm², or 1 for each (1×1) cell of the unreconstructed face", "series": "The coverage changes, through 1, 4, 8, 12, 16, 24 and 32 in the cell.", "method": "Plane-wave PAW DFT in our DFT code, with a smooth cutoff centred on 570 eV, a Γ-centred 3×3 mesh, a dipole correction, and Gaussian smearing of 0.2 eV, extrapolated to zero. Slabs and gases were relaxed in r²SCAN+rVV10. RPBE and rev-vdW-DF2 are single points on the r²SCAN+rVV10 structures and lattice, and of those only rev-vdW-DF2 has dispersion. The cell keeps the untreated lattice, so a modified layer can be strained. Energies have no zero-point, thermal or spin–orbit terms, and none is a barrier. Each slab's energy had a search for lower electronic states, spin-polarised ones included. Each gas is the lowest of a few shapes, in each functional's own lowest spin, which needn't be the measured ground state.", "starting_surface": "Ag₈₀, over 132.9 Å². The slab was cut from the bulk crystal, with 5 atomic layers. The lowest 2 are held at the bulk's places.", "search": "Basin hopping with short anneals, on the learned potentials PET-MAD-XS and PET-MAD-S (1.6), which have no spin, tried 29,804 structures, with the added atoms on the surface, in its bonds and beneath it. From the lowest, 200 more were tried on another learned potential. The lowest structures on like materials, at a lower coverage (repeated at other sites) and with other added elements were also tried here, first on a learned potential. The surface's own atoms could move, but none was added or lost. A structure didn't count if a molecule had come off, if two like added atoms had bonded, if one lay among the held atoms, or if it stood over 6 Å above the starting top. DFT calculated 20 of them and relaxed 5, with PET-MAD-S choosing the optimiser's steps. DFT ranked them without spin, apart from the few that had a search for lower states. The lowest in this cell needn't be the real surface's form, nor one that it can reach.", "known_errors": "This kind's check against measurements passed for structures, and missed for energies and levels. In r²SCAN+rVV10, 25 bond lengths of adatoms on metals, Si and Ge were off by a mean 1.3% (0.03 Å), and the commonest site was right in all 30 layers, though for I on Ni(100) the lowest structure was a rebuilt one, and not the measured overlayer. It overbound H, O, Cl and I on metals by a mean 12% of the bond to the free atom (0.41 eV in 14 cases, against a mark of 8%), and by 28% in the four with a halogen. On those 14, rev-vdW-DF2 erred by 12% and RPBE by 5%. They take the lowest calculated coverage, which can be below the measured one. In r²SCAN+rVV10, eight changes of a work function, ionisation energy or electron affinity were off by a mean 38% (0.51 eV, against a mark of 25%), and 11 of 12 measured signs were right. The largest error was 87% (2.6 eV), for O on diamond, where the search found a rebuilt layer that the real surface needn't have. Against nine measured enthalpies of reactions among main-group gases, the bare electronic energies were off by a mean 2% (0.16 eV) in r²SCAN+rVV10, 8% in RPBE, 5% in rev-vdW-DF2 and 2% in HSE06. Against four of tungsten's fluorides, which also lack spin–orbit coupling, r²SCAN+rVV10 overbound by a mean 7% (0.9 eV). Removal energies haven't been checked against measurements, and aren't etch rates. They can jump by several eV between coverages, with how well the hole heals. Of about 1,600 whose remaining atoms another calculation also reached, a fifth were over 10% lower with the rest in its lowest known form. RPBE's removal energies can be far below the others'. In one test each on Si, TiN and HfO₂, relaxing the slabs in RPBE at its own volume raised them by 1, 5 and 19% (up to 0.65 eV), which closed under a fifth of that difference. A second search, twice as hard and from another seed, ended over 0.05 eV a cell above or below the first in 3 of 78 plain overlayers, and in 33 of 76 rebuilt layers. Those 33 differed by a median 3% of the mean reaction energy (0.04 eV), and four by over 10%. On the same structures and one k-point, VASP differed from our DFT code by a mean 0.7% in both 173 reaction energies (0.01 eV) and 100 removal energies (0.03 eV). Lower structures can still have been missed. A rebuilt layer's shift of levels depends on the structure that its search ended in, which all the methods share. In 76 such layers a second search moved it by a mean 22% (0.24 eV) in r²SCAN+rVV10, and by up to 2 eV, with a change of sign. It moved 78 plain overlayers' shifts by a mean 4%, and seven of those by 0.05 to 0.5 eV.", "lowest_structure_in_r²SCAN+rVV10": "Back bonds broken in the cell: 35. Added atoms that lie beneath a neighbour: 9. Atoms other than H, N, O, S and halogens that lie over 1.2 Å from the starting places that they best match: 10 Ag (up to 1.7 Å; 2 lifted by over 1.5 Å, and at most 1.6). With so many moved, another matching of the atoms could give far fewer broken and new bonds. New bonds among the surface's own atoms: 1 Ag–Ag.", "reaction_energies_eV (negative is downhill)": [{"reaction": "1/2 O₂(g) → O(surface)", "mean_from_the_starting_surface": {"r²SCAN+rVV10": -0.62, "RPBE": -0.05, "rev-vdW-DF2": -0.46}, "methods_on_its_sign": "they agree", "mean_from_12_to_16_in_the_cell": {"r²SCAN+rVV10": -0.37, "RPBE": 0.34, "rev-vdW-DF2": -0.1}}, {"reaction": "O(g) → O(surface)", "mean_from_the_starting_surface": {"r²SCAN+rVV10": -3.46, "RPBE": -2.94, "rev-vdW-DF2": -3.55}, "methods_on_its_sign": "they agree"}, {"reaction": "H₂O(g) → O(surface) + H₂(g)", "mean_from_the_starting_surface": {"r²SCAN+rVV10": 1.86, "RPBE": 2.31, "rev-vdW-DF2": 1.96}, "methods_on_its_sign": "they agree"}], "taking_off_an_atom": {"about": "The energy to take one atom of the surface into the gas, alone or with ligands from within 5 Å. PET-MAD-S ranked up to 12 unlike atoms that have enough within that reach, mostly with only their own and the nearest others, and DFT relaxed what the easiest of those left behind. That had no further search, so each value is an upper bound on its reaction's energy in this cell. A lone atom was taken from a modified site. Bonds and moves are net changes, since a like atom can drop into the hole. Only these products were tried.", "from_this_surface": [{"leaves_as": "Ag(g)", "its_unpaired_electrons_in_r²SCAN+rVV10": 1, "energy_eV": {"r²SCAN+rVV10": 3.15, "RPBE": 1.62, "rev-vdW-DF2": 2.62}, "methods_on_the_sign": "they agree", "bonds_cut": {"Ag–Ag": 5, "Ag–O": 2}, "net_bonds_gained_by_the_rest": {"Ag–O": 1}, "atoms_tried": 12, "largest_move_of_the_rest_Å": 0.96}, {"leaves_as": "AgO(g)", "its_unpaired_electrons_in_r²SCAN+rVV10": 1, "energy_eV": {"r²SCAN+rVV10": 4.79, "RPBE": 2.73, "rev-vdW-DF2": 4.18}, "methods_on_the_sign": "they agree", "bonds_cut": {"Ag–Ag": 6, "Ag–O": 4}, "net_bonds_gained_by_the_rest": {"Ag–Ag": 1}, "its_ligands": "It had 1 of its 1 ligand already.", "atoms_tried": 12, "largest_move_of_the_rest_Å": 0.84}], "from_the_starting_surface": [{"leaves_as": "Ag(g)", "its_unpaired_electrons_in_r²SCAN+rVV10": 1, "energy_eV": {"r²SCAN+rVV10": 3.69, "RPBE": 2.36, "rev-vdW-DF2": 3.23}, "methods_on_the_sign": "they agree", "bonds_cut": {"Ag–Ag": 8}, "atoms_tried": 1, "largest_move_of_the_rest_Å": 0.04}]}, "the_modified_layer": {"about": "All in r²SCAN+rVV10, as means over each group. For the surface's own atoms, two numbers are the values before and after the modification. Bonds are judged by distance. A back bond joins two of the starting surface's atoms, other than H and terminal groups, and counts as broken once it's 25% longer or another atom has gone into it. ICOHP (more negative for a stronger covalent bond, and not a bond energy) and the bond order ICOBI come from our DFT code's own, still provisional projection, and compare only between bonds of the same elements. Bader's charges are left out where their basins are in doubt. Löwdin's depend on the projection, and show only trends.", "added_atoms": [{"atoms": "8 O, bonded to 5 Ag, with at least one of those over 0.6 Å above it", "height_over_those_Å": 0.1, "Bader_charge_e": -1.01, "Löwdin_charge_e": -1.01, "O–Ag": {"length_Å": 2.245, "range_Å": [2.07, 2.51], "ICOHP_eV": -1.39, "ICOBI": 0.21}}, {"atoms": "7 O, bonded to 4 Ag", "height_over_those_Å": 0.45, "Bader_charge_e": -0.99, "Löwdin_charge_e": -0.97, "O–Ag": {"length_Å": 2.134, "range_Å": [2.07, 2.44], "ICOHP_eV": -1.92, "ICOBI": 0.3}}, {"atoms": "1 O, bonded to 6 Ag, with at least one of those over 0.6 Å above it", "height_over_those_Å": 0.21, "Bader_charge_e": -1.03, "Löwdin_charge_e": -1.05, "O–Ag": {"length_Å": 2.371, "range_Å": [2.25, 2.53], "ICOHP_eV": -0.94, "ICOBI": 0.15}}], "lowest_and_highest_added_atom_over_the_starting_top_Å": [-2.98, 1.8], "mean_distance_to_the_nearest_like_added_atom_Å": {"O": 3.26}, "the_surface's_atoms": [{"atoms": "14 Ag, bonded to 1 O of the added atoms", "rise_Å": 0.14, "Bader_charge_e": [0.01, 0.21], "change_of_Löwdin_charge_e": 0.15, "back_bonds_an_atom": {"before": 12.0, "kept": 10.4, "broken": 1.6, "new": {"Ag": 0.1}}, "kept_back_bonds": {"to": "Ag", "length_Å": [2.881, 2.96], "ICOHP_eV": [-0.6, -0.53], "ICOBI": [0.084, 0.08]}}, {"atoms": "23 Ag, bonded to 2 O of the added atoms", "rise_Å": 0.63, "Bader_charge_e": [0.0, 0.44], "change_of_Löwdin_charge_e": 0.4, "back_bonds_an_atom": {"before": 10.1, "kept": 8.5, "broken": 1.6}, "kept_back_bonds": {"to": "Ag", "length_Å": [2.875, 3.034], "ICOHP_eV": [-0.62, -0.39], "ICOBI": [0.093, 0.056]}}, {"atoms": "1 lifted Ag, bonded to 2 O of the added atoms", "rise_Å": 1.58, "Bader_charge_e": [-0.02, 0.52], "change_of_Löwdin_charge_e": 0.53, "back_bonds_an_atom": {"before": 8.0, "kept": 6.0, "broken": 2.0}, "kept_back_bonds": {"to": "Ag", "length_Å": [2.874, 2.899], "ICOHP_eV": [-0.69, -0.44], "ICOBI": [0.112, 0.069]}}, {"atoms": "3 Ag, bonded to 3 O of the added atoms", "rise_Å": 0.95, "Bader_charge_e": [-0.02, 0.54], "change_of_Löwdin_charge_e": 0.54, "back_bonds_an_atom": {"before": 8.0, "kept": 6.3, "broken": 1.7}, "kept_back_bonds": {"to": "Ag", "length_Å": [2.873, 2.987], "ICOHP_eV": [-0.69, -0.35], "ICOBI": [0.11, 0.048]}}, {"atoms": "1 lifted Ag, bonded to 3 O of the added atoms", "rise_Å": 1.52, "Bader_charge_e": [-0.02, 0.56], "change_of_Löwdin_charge_e": 0.55, "back_bonds_an_atom": {"before": 8.0, "kept": 6.0, "broken": 2.0}, "kept_back_bonds": {"to": "Ag", "length_Å": [2.874, 2.994], "ICOHP_eV": [-0.69, -0.34], "ICOBI": [0.112, 0.052]}}], "broken_back_bonds_in_the_cell": 35}, "levels_eV": {"work_function_before_and_after": {"r²SCAN+rVV10": [4.28, 4.64], "RPBE": [4.05, 4.41], "rev-vdW-DF2": [4.53, 4.89]}, "its_change": {"r²SCAN+rVV10": 0.36, "RPBE": 0.36, "rev-vdW-DF2": 0.36}}, "other_structures": {"others_that_r²SCAN+rVV10_relaxed_to_within_0.01_to_0.2_eV_a_cell": 1, "some_with_other_sites_or_bonds (which needn't be the next lowest)": [{"r²SCAN+rVV10_energy_above_this_one_eV_a_cell": 0.58, "added_atoms": "5 O bonded to 4 Ag, with at least one of those over 0.6 Å above it; 4 O bonded to 3 Ag; 4 O bonded to 5 Ag, with at least one of those over 0.6 Å above it; 3 O bonded to 6 Ag, with at least one of those over 0.6 Å above it. Broken bonds of the surface's own: 46. New ones: 15."}]}, "structure": {"about": "Relaxed in r²SCAN+rVV10, in Cartesian Å, and without its 32 deepest atoms.", "cell": [[11.53, 0.0, 0.0], [0.0, 11.53, 0.0], [0.0, 0.0, 28.0]], "added": ["O 11.06 6.28 11.93", "O 8.09 9.17 11.81", "O 2.57 9.19 11.79", "O 2.57 3.37 11.75", "O 8.13 3.39 11.57", "O 11.08 0.50 11.05", "O 5.32 6.28 10.28", "O 5.34 0.46 10.19", "O 2.00 6.68 9.65", "O 2.02 1.16 9.31", "O 7.33 2.34 8.35", "O 9.97 10.70 8.35", "O 6.94 7.85 8.26", "O 9.91 5.61 7.88", "O 0.08 8.49 7.24", "O 11.52 2.83 7.15"], "others": ["Ag 9.60 7.74 11.70", "Ag 0.97 7.81 11.65", "Ag 1.01 1.99 11.45", "Ag 1.04 4.82 11.40", "Ag 9.63 10.55 11.30", "Ag 9.70 4.81 11.22", "Ag 9.60 1.97 11.15", "Ag 1.10 10.57 11.13", "Ag 6.70 7.75 11.03", "Ag 3.84 7.70 10.93", "Ag 6.73 1.94 10.88", "Ag 3.96 10.49 10.86", "Ag 3.86 1.91 10.83", "Ag 6.85 10.57 10.77", "Ag 6.80 4.82 10.75", "Ag 3.89 4.69 10.69", "Ag 11.06 8.82 9.40", "Ag 8.62 6.68 9.32", "Ag 11.37 3.27 9.28", "Ag 0.20 6.06 8.78", "Ag 8.69 0.79 8.58", "Ag 5.03 8.93 8.54", "Ag 0.28 0.22 8.54", "Ag 5.27 3.14 8.52", "Ag 8.33 9.38 8.42", "Ag 8.63 3.98 8.42", "Ag 2.34 8.55 8.38", "Ag 3.12 11.20 8.18", "Ag 2.62 2.89 8.15", "Ag 3.05 5.61 8.09", "Ag 5.89 5.80 8.05", "Ag 5.93 0.02 8.01", "Ag 4.33 1.46 6.15", "Ag 1.46 10.08 6.13", "Ag 4.31 7.25 6.13", "Ag 10.05 7.20 6.11", "Ag 4.33 4.30 6.09", "Ag 10.11 10.07 6.09", "Ag 10.08 1.40 6.09", "Ag 1.44 4.33 6.08", "Ag 1.47 1.35 6.07", "Ag 7.22 1.50 6.06", "Ag 1.48 7.11 6.06", "Ag 4.35 10.06 6.06", "Ag 7.21 7.25 6.04", "Ag 7.17 4.35 6.04", "Ag 7.20 10.13 6.00", "Ag 10.07 4.29 5.99"]}, "run_times": ["r²SCAN+rVV10 relaxation of the starting surface in our DFT code, with other functionals' single points (80 atoms): 1,541 s on 16 vCPUs (AMD EPYC).", "r²SCAN+rVV10 relaxations of a gas in our DFT code, with other functionals' single points, 6 runs (1 to 3 atoms): 29 to 800 s each on 8 vCPUs (AMD EPYC, Intel Xeon).", "relaxations with the treatment undone, on the learned potential PET-MAD-S (1.6): 25 s on 32 vCPUs (AMD EPYC 9755).", "r²SCAN+rVV10 relaxations of the surfaces that products leave behind, in our DFT code, with other functionals' single points, 2 runs (79 to 95 atoms): 731 to 5,385 s each on 32 vCPUs (AMD EPYC, AMD EPYC 9755).", "basin hopping on the learned potentials PET-MAD-XS and PET-MAD-S (1.6), 2 runs (96 atoms): 2,387 to 4,302 s each on 16 vCPUs (AMD EPYC).", "random changes to structures, with no calculation: 9 s on 4 vCPUs (AMD EPYC).", "relaxations with a learned potential, and not DFT, 4 runs (96 atoms): 2 to 13 s each on one shared H100.", "r²SCAN+rVV10 relaxations of a coverage's candidates in our DFT code, with other functionals' single points (96 atoms): 4,688 s on 32 vCPUs (Intel Xeon)."]}